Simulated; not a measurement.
{"formula": "LaCr2C2", "space_group": "Fddd", "property": "optical response and colour of a metal", "method": {"name": "r²SCAN", "program": "dft", "known_error": "In our tests on 21 metals, its reflectance near 633 nm missed the measured one by 4 percentage points in the median, but by 19 to 28 in copper, TiN and AuAl₂, and in an earlier test by 38 in VN."}, "notes": ["The spectrum is that of independent particles, without local fields or spin–orbit coupling. The free electrons' damping isn't calculated, but taken as 0.1 eV. The transitions between bands are smeared by 0.1 eV, and their lifetimes, which would smooth peaks and dips, are left out.", "A reflectance is a flat surface's at normal incidence, and the colour is that of its mirror reflection in daylight. They and ε are means over polarisations. The film is free-standing and has that mean ε, and the sunlight is AM1.5G. The sphere is far smaller than the wavelength, and a value for a range is a mean over photon energy.", "These are the figures of the magnetic order that is given, and can change much with that order. The plasma energy and colour can be far off if the moments are false. r²SCAN misplaces the f levels of La, so the transitions from or to them are unreliable.", "The lowest plasmon is taken as the first energy at which ε₁ rises through zero with an ε₂ under 2, or under 5 if that zero is sharp. The strongest peak of energy loss can lie far higher. Over 8 eV ε₁ often grazes zero, so the plasmon can be many eV wide, and another zero could have counted. Its energy hasn't been tested against measurement.", "The remaining notes are on the crystal's structure and ground state.", "r²SCAN puts the magnetic metals Cr, Fe and Co too low in energy beside many of their compounds, so one that has been made can seem unstable, most of all where that element is among its competing phases.", "r²SCAN can give a metal moments that are too large, or that the real one lacks, and can choose the wrong order."], "structure": {"origin_choice": 2, "cell": {"a": 6.459, "b": 8.906, "c": 9.234}, "sites": [["La", "8a", 0.125, 0.125, 0.125], ["Cr", "16g", 0.125, 0.125, 0.4913], ["C", "16f", 0.125, 0.4335, 0.125]], "relaxed_in": "r²SCAN", "starting_structure": "a calculated one from the Alexandria database"}, "values": {"unscreened_plasma_energy_of_free_electrons_eV": 2.06, "least_unscreened_plasma_energy_over_polarisations_eV": 1.8, "polarisation_of_plasmon_and_onset": "along a", "lowest_plasmon_eV": 11.29, "interband_onset_eV": null, "reflectance_percent": {"450 nm": 41, "550 nm": 46, "633 nm": 49, "650 nm": 49}, "permittivity_at_633_nm": {"ε1": 2.4, "ε2": 17}, "interband_ε2": {"0.5 eV": 43, "0.75 eV": 30, "1 eV": 33, "1.25 eV": 28, "1.5 eV": 23, "2 eV": 17, "3 eV": 12, "5 eV": 9.8}, "colour_CIELAB": {"L*": 73, "a*": 4, "b*": 6, "C*": 7}, "sunlight_absorbed_by_an_opaque_piece_percent": 50, "daylight_through_a_10_nm_film_percent": 31, "width_of_hyperbolic_range_eV": 0.0, "absorption_of_a_small_sphere_in_water_um2_per_um3": {"400 to 700 nm": 16, "700 to 1350 nm": 5.0}, "mean_interband_ε2_from_800_to_2500_nm": 30}, "ground_state": {"method": "r²SCAN", "program": "dft", "energy_above_hull_meV_per_atom": 94, "magnetic_order": "antiferromagnetic"}, "notes_on_the_results": {"notes": ["The free electrons' plasma energy is 2.06 eV (2.4 along a, 1.9 along b and 1.8 along c). The plasmon is given for light polarised along a, where the crystal conducts best. That polarisation's ε₁ first rises through zero at 0.60 eV, but with an ε₂ of 34 that is too damped to count as a plasmon. The lowest zero that is sharp, or has little loss, is the plasmon at 11.29 eV.", "For light polarised along a, the ε₂ of the transitions between bands is already over 1 at 0.3 eV, the lowest energy that is looked at, so no onset is given. A clear window, in which it stays under 1 just above the plasmon, is looked for only where the plasmon lies under 5 eV.", "The absorption of a small sphere of it in water has no strong, clear peak between 0.5 and 5 eV, but rises to 44 μm² per μm³ by 5 eV. The sphere's plasmon needs ε₁ near −3.5 and a small ε₂.", "From 5.38 eV to 6.05 eV, ε₁ is negative for one polarisation and positive for another, and that is the widest of several such stretches. But to count as hyperbolic it has to be larger in size than ε₂ in both, and no such range is 0.05 eV wide. Within that stretch it comes nearest at 5.79 eV, where ε is −1.7 + 9.9i along a, 1.7 + 9.6i along b and 0.24 + 8.9i along c."]}, "run_times": {"this_property": ["r²SCAN single point with independent-particle optics (10 atoms, 9×9×9 k-mesh, 134 bands, k·p interpolation between the k-points, spin-polarised): 3.1 min on 16 vCPUs (Intel Xeon)."]}}